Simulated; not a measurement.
{"formula": "KLiPbO3", "space_group": "P2_1/m", "property": "orbital make-up of the electronic states", "method": {"name": "r²SCAN, with Löwdin's projections of the states", "program": "our DFT code", "known_error": "In our tests on 61 crystals, our DFT code and VASP agreed within 0.05 eV on a centre and 1 point on a share nine times in ten, but another choice of orbitals often changes a share by 10 to 60% of itself, and typically moves a centre by 0.1 eV, or by 0.3 for an early metal's d and 0.7 for a metal's p."}, "notes": ["Our DFT code projects the states on free atoms' orbitals, made orthogonal by Löwdin's method, and our own script averages over energy, so counts and shares are approximate.", "A shell's centre is the mean energy of the middle 80% of its filled states, over all its element's atoms, and its marks are the means around their 10% and 90% points. Its count includes its share of the bonds, so a formally empty shell has one too.", "What a shell has below the lowest energy that is counted, as in the 2s bands of N, O and F, is left out, so its count can be short.", "Energies are from the valence-band top, and states are counted down to −12 eV, or −17 for K 3p and Pb 6s. A shell may have gaps between its marks, so its centre is a mean and needn't be a level. Weight in a distant band can pull a mark far out, and the centre too.", "The shares of the highest filled and the lowest empty state are means over any states that are degenerate with them. Those within 0.3 eV can differ, since a flatter band nearby can outweigh that state.", "The rest of the states lies in shells that aren't named, such as most elements' outer s, or in no orbital, as between the atoms. At the lowest empty state it is so large that the named shells are a poor description. Most metals' empty p shells aren't projected on, so their neighbours' counts and shares take in part of that weight.", "These states are calculated without spin–orbit coupling, which would split Pb 6p.", "The remaining notes are on the crystal's structure and ground state.", "The gap in r²SCAN is typically 20 to 30% too narrow, by our tests."], "values": {"filled_shells": {"K 3p": {"electrons_per_atom": 6.0, "centre_eV": -11.77, "lower_mark_eV": -12.0, "upper_mark_eV": -11.6}, "Pb 6s": {"electrons_per_atom": 1.0, "centre_eV": -6.51, "lower_mark_eV": -7.6, "upper_mark_eV": -5.7}, "Pb 6p": {"electrons_per_atom": 0.9, "centre_eV": -2.8, "lower_mark_eV": -3.6, "upper_mark_eV": -1.6}, "O 2p": {"electrons_per_atom": 5.1, "centre_eV": -1.31, "lower_mark_eV": -3.9, "upper_mark_eV": -0.2}}, "shares_within_0.3_eV_of_the_valence_band_top_percent": {"O 2p": 96, "the rest": 3}, "shares_within_0.3_eV_of_the_conduction_band_bottom_percent": {"O 2p": 44, "Pb 6s": 20, "Pb 6p": 1, "the rest": 35}, "shares_of_the_highest_filled_state_percent": {"O 2p": 98, "the rest": 2}, "shares_of_the_lowest_empty_state_percent": {"O 2p": 40, "Pb 6s": 18, "the rest": 41}}, "structure": {"cell": {"a": 7.488, "b": 3.403, "c": 7.419, "beta": 107.59}, "sites": [["K", "2e", 0.2494, 0.25, 0.2915], ["Li", "2e", 0.9082, 0.25, 0.4222], ["Pb", "2e", 0.3423, 0.25, 0.8212], ["O", "2e", 0.0518, 0.25, 0.6814], ["O", "2e", 0.6358, 0.25, 0.3591], ["O", "2e", 0.6471, 0.25, 0.9677]], "relaxed_in": "r²SCAN", "starting_structure": "a calculated one from the Alexandria database"}, "ground_state": {"method": "r²SCAN", "program": "our DFT code", "energy_above_hull_meV_per_atom": 18, "magnetic_order": "none"}, "notes_on_the_results": {"notes": ["The highest energy at which K 3p holds most of the states is −11.52 eV, and the next band begins 4.55 eV above that."]}, "run_times": {"this_property": ["Our DFT code, r²SCAN single point with density of states (12 atoms, 128 k-points, 1,024-point k-mesh for the density of states): 29 s on 16 vCPUs (Intel Xeon)."]}}